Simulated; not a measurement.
{"formula": "Li2AuIn", "space_group": "F-43m", "property": "Bader charges", "method": {"name": "r²SCAN, with Bader's analysis of the density", "program": "our DFT code", "known_error": "In our tests on over 100 crystals, our DFT code's and VASP's mean charges of an element differed by 0.01 e in the median, and by about 0.3 e at most, in perchlorates, where our DFT code's match a calculation with all the electrons."}, "notes": ["A Bader charge is not an oxidation state: in a salt it's usually smaller, and in an alloy it also counts how the atoms share the space.", "Our own script averages the atoms' charges, and gives any maximum of the density on a bond between two like atoms of a non-metal or metalloid to those atoms.", "Electrons between the atoms, as in an electride, count as an atom's unless the density has a maximum there.", "The values leave out spin–orbit coupling."], "structure": {"cell": {"a": 6.478}, "sites": [["Li", "4a", 0, 0, 0], ["Li", "4c", 0.25, 0.25, 0.25], ["Au", "4b", 0.5, 0.5, 0.5], ["In", "4d", 0.75, 0.75, 0.75]], "relaxed_in": "r²SCAN", "starting_structure": "a measured one from the Crystallography Open Database"}, "values": {"mean_charges_e": {"Li": 0.86, "Au": -1.62, "In": -0.1}, "mean_basin_volumes_Å3": {"Li": 3.7, "Au": 34.3, "In": 26.2}}, "ground_state": {"method": "r²SCAN", "program": "our DFT code", "energy_above_hull_meV_per_atom": 0, "magnetic_order": "none"}, "run_times": {"this_property": ["Our DFT code, r²SCAN single point with Bader charges (4 atoms, 15×15×15 k-mesh): 9 s on 4 vCPUs (AMD EPYC)."]}}